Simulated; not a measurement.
{"formula": "Tl3Y(PO4)2", "space_group": "P-3m1", "property": "effective masses", "method": {"name": "r²SCAN without spin–orbit coupling or phonons, as the bare bands' conductivity masses, averaged over each edge's carriers at 300 K", "program": "The DFT code and BoltzTraP2 26.3.1"}, "notes": ["A carrier's mass is the harmonic mean over directions.", "The distance to the next band is the least at one k-point, among the states within 0.1 eV of the edge.", "Spin–orbit coupling on its heavy atoms can change the masses markedly.", "Coordinates of k are in the reciprocal axes of the conventional cell.", "The remaining notes are on the crystal's structure and ground state.", "The gap in r²SCAN is typically 20 to 30% too narrow, by our tests.", "With spin–orbit coupling a gap in r²SCAN is usually too narrow, so it needn't be nearer the real one than the gap without."], "caution": "Some of these results are doubtful; see the notes after them.", "structure": {"cell": {"a": 5.675, "c": 8.121}, "sites": [["Tl", "1a", 0, 0, 0], ["Tl", "2d", "1/3", "2/3", 0.2311], ["Y", "1b", 0, 0, 0.5], ["P", "2d", "1/3", "2/3", 0.7265], ["O", "2d", "1/3", "2/3", 0.914], ["O", "6i", 0.185, 0.815, 0.6617]], "relaxed_in": "r²SCAN", "starting_structure": "a calculated one, made by putting other elements into a structure from the Materials Project or the Crystallography Open Database and relaxing it with the learned potential PET-OMat"}, "values": {"electron_mass_mₑ": 0.67, "electron_masses_by_direction_mₑ": {"in the ab plane": 0.66, "along c": 0.69}, "electron_density_of_states_mass_mₑ": 1.4, "effective_density_of_conduction_states_at_300_K_per_cm3": 4.1e+19, "conduction_bottom_at": "L", "distance_to_the_next_conduction_band_eV": 0.66, "hole_mass_mₑ": 4.9, "hole_masses_by_direction_mₑ": {"in the ab plane": 4.0, "along c": 9.5}, "hole_density_of_states_mass_mₑ": 11, "effective_density_of_valence_states_at_300_K_per_cm3": 9.6e+20, "valence_top_at": "near k = (0.37, 0.25, 0.5)", "distance_to_the_next_valence_band_eV": 0.0}, "ground_state": {"method": "r²SCAN", "program": "dft", "energy_above_hull_meV_per_atom": 48, "magnetic_order": "none"}, "notes_on_the_results": {"on_the_method": {"known_error": "We have no test on bands as narrow as its holes', whose masses depend strongly on the functional, and whose real carriers often hop as small polarons."}}, "run_times": {"this_property": ["r²SCAN single point with band energies, 2 runs (14 atoms, 48 k-points): 5 s (bands at 1 k-point) and 10 s (bands at 38 k-points) on 4 vCPUs (Intel Xeon).", "r²SCAN single point with band energies, 4 runs (14 atoms, 48 k-points): from 7 s (bands at 225 k-points) to 13 s (bands at 320 k-points) on 16 vCPUs, summing to 37 s.", "BoltzTraP2, band interpolation and Boltzmann transport (14 atoms, 8 bands, 484 irreducible k-points): 8 s on 4 vCPUs (AMD EPYC).", "Together these used 11 vCPU-minutes."]}}